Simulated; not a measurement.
{"formula": "TlZrTaO6", "space_group": "P4_2nm", "property": "orbital make-up of the electronic states", "method": {"name": "r²SCAN, with Löwdin's projections of the states", "program": "our DFT code", "known_error": "In our tests on 61 crystals, our DFT code and VASP agreed within 0.05 eV on a centre and 1 point on a share nine times in ten, but another choice of orbitals often changes a share by 10 to 60% of itself, and typically moves a centre by 0.1 eV, or by 0.3 for an early metal's d and 0.7 for a metal's p."}, "notes": ["Our DFT code projects the states on free atoms' orbitals, made orthogonal by Löwdin's method, and our own script averages over energy, so counts and shares are approximate.", "A shell's centre is the mean energy of the middle 80% of its filled states, over all its element's atoms, and its marks are the means around their 10% and 90% points. Its count includes its share of the bonds, so a formally empty shell has one too.", "What a shell has below the lowest energy that is counted, as in the 2s bands of N, O and F, is left out, so its count can be short.", "Energies are from the valence-band top, and states are counted down to −12 eV, or −17 for Tl 6s. A shell may have gaps between its marks, so its centre is a mean and needn't be a level. Weight in a distant band can pull a mark far out, and the centre too.", "The shares of the highest filled and the lowest empty state are means over any states that are degenerate with them. Those within 0.3 eV can differ, since a flatter band nearby can outweigh that state.", "The rest of the states lies in shells that aren't named, such as most elements' outer s, or in no orbital, as between the atoms. Most metals' empty p shells aren't projected on, so their neighbours' counts and shares take in part of that weight.", "These states are calculated without spin–orbit coupling, which would split Ta 5d and Tl 6p.", "The remaining notes are on the crystal's structure and ground state.", "The gap in r²SCAN is typically 20 to 30% too narrow, by our tests."], "structure": {"cell": {"a": 4.898, "c": 9.749}, "sites": [["Tl", "2a", 0, 0, 0], ["Zr", "2a", 0, 0, 0.3309], ["Ta", "2a", 0, 0, 0.666], ["O", "4c", 0.1815, 0.1815, 0.5064], ["O", "4c", 0.1994, 0.1994, 0.8129], ["O", "4c", 0.2133, 0.2133, 0.1775]], "relaxed_in": "r²SCAN", "starting_structure": "a calculated one from the Alexandria database"}, "values": {"filled_shells": {"Tl 6s": {"electrons_per_atom": 0.7, "centre_eV": -5.76, "lower_mark_eV": -6.3, "upper_mark_eV": -2.9}, "Tl 6p": {"electrons_per_atom": 0.7, "centre_eV": -3.48, "lower_mark_eV": -4.8, "upper_mark_eV": -1.5}, "Zr 4d": {"electrons_per_atom": 1.7, "centre_eV": -3.3, "lower_mark_eV": -5.2, "upper_mark_eV": -1.4}, "Ta 5d": {"electrons_per_atom": 2.3, "centre_eV": -3.75, "lower_mark_eV": -5.3, "upper_mark_eV": -2.0}, "O 2p": {"electrons_per_atom": 4.9, "centre_eV": -2.36, "lower_mark_eV": -4.8, "upper_mark_eV": -0.6}}, "shares_within_0.3_eV_of_the_valence_band_top_percent": {"O 2p": 97, "the rest": 2}, "shares_within_0.3_eV_of_the_conduction_band_bottom_percent": {"Tl 6s": 44, "Ta 5d": 25, "O 2p": 13, "Zr 4d": 11, "the rest": 5}, "shares_of_the_highest_filled_state_percent": {"O 2p": 99}, "shares_of_the_lowest_empty_state_percent": {"Tl 6s": 46, "Ta 5d": 27, "Zr 4d": 13, "O 2p": 10, "the rest": 5}}, "ground_state": {"method": "r²SCAN", "program": "our DFT code", "energy_above_hull_meV_per_atom": 57, "magnetic_order": "none"}, "run_times": {"this_property": ["Our DFT code, r²SCAN single point with density of states (18 atoms, 75 k-points, 864-point k-mesh for the density of states): 46 s on 16 vCPUs (Intel Xeon)."]}}